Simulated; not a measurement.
{"formula": "ThAgPO", "space_group": "P4/nmm", "property": "phonon spectrum", "method": {"name": "harmonic phonons by finite displacements in r²SCAN", "program": "The DFT code for the forces and phonopy 4.13 for the interpolation, with our own scripts for the force constants and sums", "known_error": "In our tests of r²SCAN on insulators without moments, the highest optical frequency at Γ, without any longitudinal shift, was typically 1.3% from the measured one (91 crystals) and the entropy at 298 K 1.2% (62), with nine in ten within about 6 and 4%, but one soft polar mode was 30% too low."}, "notes": ["The force constants are from frozen waves at 6 distinct wavevectors, on a superlattice that is at least 7 Å across.", "On a superlattice under 10 Å across the displacements may be off by 5% or more, since it has few of the long waves on which they rest.", "The sums over the modes are given whether or not the crystal survives to each temperature, and leave out anharmonicity and thermal expansion.", "An instability between the calculated wavevectors could be missed, as could a weak one to a uniform strain.", "The Debye temperature is that of a Debye spectrum with the same mean frequency, and can lie far from the usual one, which rests on the sound waves.", "The dispersion's lines are in the reciprocal axes of the conventional cell, and run from Γ up to the wave that doubles the primitive cell. A point with * is interpolated, which is least sure for the lowest branches, and can make a real mode imaginary. On a superlattice under 10 Å across, a low mode with * can be off by half or more, as one was in our test of HfVGe. Without the LO–TO splitting, its longitudinal modes may be too low at ζ = 0, and any interpolated point is less sure.", "The vibrations are calculated without spin–orbit coupling, which can shift them with such heavy atoms.", "The remaining notes are on the crystal's structure and ground state.", "r²SCAN puts Cu's and Ag's filled d levels too high, so such a compound's gap is typically 0.6 to 1.1 eV too narrow, and can close."], "caution": "Some of these results are doubtful; see the notes after them.", "values": {"has_imaginary_modes": false, "highest_frequency_cm-1": 563, "optical_frequencies_at_gamma_cm-1": [58, 58, 67, 86, 86, 102, 147, 147, 159, 171, 171, 203, 226, 226, 281, 281, 293, 330, 440, 440, 447], "frequencies_at_zone_boundary_cm-1": {"Z": [39, 39, 46, 46, 65, 68, 80, 88, 88, 147, 147, 161, 177, 177, 221, 221, 274, 282, 282, 291, 325, 439, 439, 563], "A": [44, 44, 75, 75, 92, 92, 105, 105, 153, 153, 168, 168, 255, 255, 259, 259, 262, 262, 265, 265, 341, 341, 499, 499], "M": [44, 44, 75, 75, 93, 93, 105, 105, 153, 153, 167, 167, 251, 251, 254, 254, 262, 262, 271, 271, 341, 341, 499, 499], "R": [69, 69, 81, 81, 91, 91, 109, 109, 115, 115, 161, 161, 206, 206, 229, 229, 275, 275, 363, 363, 372, 372, 436, 436], "X": [75, 75, 82, 82, 86, 86, 109, 109, 117, 117, 157, 157, 207, 207, 241, 241, 268, 268, 363, 363, 372, 372, 434, 434]}, "dispersion_cm-1": {"(ζ, 0, 0)": {"ζ = 0": [0, 0, 0, 58, 58, 67, 86, 86, 102, 147, 147, 159, 171, 171, 203, 226, 226, 281, 281, 293, 330, 440, 440, 447], "ζ = 1/8*": [22, 30, 50, 64, 66, 67, 86, 88, 113, 144, 145, 155, 175, 192, 208, 225, 234, 280, 289, 303, 333, 436, 437, 444], "ζ = 1/4*": [44, 55, 67, 76, 77, 85, 86, 94, 134, 137, 142, 149, 183, 220, 222, 223, 251, 275, 311, 327, 355, 416, 422, 448], "ζ = 3/8*": [65, 71, 73, 81, 85, 91, 92, 108, 125, 130, 150, 154, 195, 216, 234, 239, 263, 270, 340, 343, 389, 399, 400, 449], "ζ = 1/2": [75, 75, 82, 82, 86, 86, 109, 109, 117, 117, 157, 157, 207, 207, 241, 241, 268, 268, 363, 363, 372, 372, 434, 434]}, "(ζ, ζ, 0)": {"ζ = 0": [0, 0, 0, 58, 58, 67, 86, 86, 102, 147, 147, 159, 171, 171, 203, 226, 226, 281, 281, 293, 330, 440, 440, 447], "ζ = 1/8*": [28, 37, 60, 65, 70, 80, 80, 106, 113, 138, 147, 153, 190, 197, 213, 232, 235, 280, 280, 327, 334, 422, 431, 454], "ζ = 1/4*": [47, 51, 68, 77, 78, 105, 111, 118, 120, 138, 148, 151, 222, 231, 234, 243, 250, 269, 276, 342, 372, 393, 410, 478], "ζ = 3/8*": [45, 71, 73, 73, 78, 97, 100, 116, 145, 153, 159, 160, 242, 243, 252, 253, 258, 267, 269, 308, 343, 356, 476, 495], "ζ = 1/2": [44, 44, 75, 75, 93, 93, 105, 105, 153, 153, 167, 167, 251, 251, 254, 254, 262, 262, 271, 271, 341, 341, 499, 499]}, "(0, 0, ζ)": {"ζ = 0": [0, 0, 0, 58, 58, 67, 86, 86, 102, 147, 147, 159, 171, 171, 203, 226, 226, 281, 281, 293, 330, 440, 440, 447], "ζ = 1/8*": [12, 12, 22, 57, 57, 67, 86, 86, 101, 147, 147, 155, 172, 172, 218, 226, 226, 281, 281, 293, 329, 440, 440, 465], "ζ = 1/4*": [23, 23, 41, 54, 54, 68, 87, 87, 95, 147, 147, 155, 174, 174, 224, 224, 244, 282, 282, 294, 328, 440, 440, 508], "ζ = 3/8*": [33, 33, 50, 50, 57, 68, 86, 87, 87, 147, 147, 159, 176, 176, 222, 222, 265, 282, 282, 293, 326, 439, 439, 547], "ζ = 1/2": [39, 39, 46, 46, 65, 68, 80, 88, 88, 147, 147, 161, 177, 177, 221, 221, 274, 282, 282, 291, 325, 439, 439, 563]}}, "density_of_states": {"bin_width_cm-1": 40, "percent_of_modes": [1, 18, 16, 14, 3, 10, 13, 4, 6, 4, 4, 4, 2, 0, 0]}, "mean_frequency_cm-1": 206, "mean_frequency_by_element_cm-1": {"Th": 110, "Ag": 101, "P": 241, "O": 372}, "debye_temperature_of_the_mean_frequency_K": 395, "widest_gap_cm-1": 0, "zero_point_energy_meV_per_atom": 38.3, "vibrational_free_energy_meV_per_atom": {"50 K": 38, "100 K": 34, "200 K": 16, "298 K": -12, "600 K": -139, "1000 K": -366}, "vibrational_entropy_J_per_K_mol_atoms": {"50 K": 3.9, "100 K": 11.0, "200 K": 23.0, "298 K": 31.5, "600 K": 48.0, "1000 K": 60.5}, "isochoric_heat_capacity_J_per_K_mol_atoms": {"50 K": 7.1, "100 K": 13.8, "200 K": 20.2, "298 K": 22.5, "600 K": 24.3, "1000 K": 24.7}, "isochoric_specific_heat_at_298_K_J_per_g_K": 0.233, "mean_on_site_force_constant_N_per_m": {"Th": 196, "Ag": 76, "P": 110, "O": 137}, "rms_displacement_along_one_axis_at_298_K_Å": {"Th": 0.068, "Ag": 0.104, "P": 0.079, "O": 0.078}, "rms_displacement_along_one_axis_at_0_K_Å": {"Th": 0.028, "Ag": 0.043, "P": 0.049, "O": 0.056}, "rms_displacement_by_axis_at_298_K_Å": {"Th": {"c": 0.076, "perpendicular to c": 0.064}, "Ag": {"c": 0.115, "perpendicular to c": 0.099}, "P": {"c": 0.08, "perpendicular to c": 0.079}, "O": {"c": 0.084, "perpendicular to c": 0.075}}}, "structure": {"origin_choice": 2, "cell": {"a": 3.973, "c": 8.843}, "sites": [["Th", "2c", 0.25, 0.25, 0.3467], ["Ag", "2a", 0.75, 0.25, 0], ["P", "2c", 0.25, 0.25, 0.7989], ["O", "2b", 0.75, 0.25, 0.5]], "relaxed_in": "r²SCAN", "starting_structure": "a calculated one from the Materials Project"}, "ground_state": {"method": "r²SCAN", "program": "dft", "energy_above_hull_meV_per_atom": 0, "magnetic_order": "none"}, "notes_on_the_results": {"notes": ["With so small a gap the electrons are smeared by 0.15 eV, as a metal's are, which can put some of them across it.", "The band gap in r²SCAN is too small for Born charges, so the LO–TO splitting is left out near Γ, and the top of each band of modes may be too low. So may the highest frequency, and any gap between the bands may be too wide or not be real.", "The zone's boundary is listed only where a wave doubles the cell. The softest mode there has 92% of its kinetic energy on Th, and moves the atoms mostly perpendicular to c. Th moves furthest.", "The spectrum has no gap wider than 6 cm⁻¹."]}, "run_times": {"this_property": ["r²SCAN single point (8 atoms, 800 k-points): 26 s on 4 vCPUs (AMD EPYC).", "r²SCAN single point, 23 runs: from 25 s (8 atoms, 800 k-points) to 76 s (16 atoms, 400 k-points) on 16 vCPUs (AMD EPYC), summing to 21 min.", "phonopy, phonon spectrum and thermal properties from given force constants (8 atoms): 2 s on 4 vCPUs (AMD EPYC).", "phonopy, phonon density of states from given force constants (8 atoms): 2 s on 4 vCPUs (AMD EPYC).", "phonopy, phonon dispersion from given force constants (8 atoms): 2 s on 4 vCPUs (AMD EPYC).", "Together these used 5.6 vCPU-hours."]}}